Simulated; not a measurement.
{"formula": "Cu3Ir4O12", "space_group": "Im-3", "property": "Mössbauer parameters", "of": {"nucleus": "193Ir"}, "method": {"name": "r²SCAN", "program": "dft", "known_error": "These runs use the DFT code's usual PAW data, as the ground state did."}, "notes": ["The hyperfine field rests on the calculated magnetic order, leaves out its orbital and dipolar parts, which can be as large, and isn't given as a value. It has hardly been tested at this nucleus, and may be several times off.", "Spin–orbit coupling is left out, which can move the gradients at and beside Ir. In our tests it moved some heavy elements' by next to nothing, and Bi's in Bi₂Se₃ by over half.", "The gradients are those of the magnetic state, whose order, uneven filling of the orbitals or slight distortion can give a site a gradient or an asymmetry that the structure's symmetry forbids.", "The gradient at Ir depends on how its open d shell is filled, which spin–orbit coupling, left out here, can change. In our tests on four salts of Fe with nearly degenerate d orbitals, the splittings were mostly 1.6 to 3 times too large.", "The remaining notes are on the crystal's structure and ground state.", "The magnetic orders were compared without spin–orbit coupling, which is strong on Ir, and can change which is lowest.", "r²SCAN+U can choose the wrong magnetic order, or give one to a crystal that really has none."], "caution": "The crystal's structure or ground state is in some doubt; see the notes after the results.", "values": {"sites": {"Ir": {"isomer_shift_mm_per_s": -0.87, "quadrupole_splitting_mm_per_s": 1.7, "Vzz_1e21_V_per_m2": 11.0, "asymmetry": 0, "Vzz_axis": "along ⟨111⟩", "contact_hyperfine_field_T": null}}}, "structure": {"cell": {"a": 7.408}, "sites": [["Cu", "6b", 0, 0.5, 0.5], ["Ir", "8c", 0.25, 0.25, 0.25], ["O", "24g", 0, 0.1822, 0.3135]], "relaxed_in": "r²SCAN+U (U = 3 eV on Cu)", "starting_structure": "a calculated one from the Alexandria database"}, "ground_state": {"method": "r²SCAN+U", "program": "dft", "energy_above_hull_meV_per_atom": 62, "magnetic_order": "ferromagnetic", "kind_of_order_is_decided_in_this_method": false}, "notes_on_the_results": {"notes": ["The parameters are for atoms at rest. Velocities are for the γ ray of 73 keV. They are calculated without the U, on the structure and in the magnetic order that r²SCAN+U gave. The splitting has the sign of eQVzz, for the ground level's tabulated quadrupole moment Q of +751 mb (Stone, IAEA, INDC(NDS)-0833, 2021).", "At Ir the calculation gives a contact hyperfine field of −22.0 T, counted as positive along the crystal's net spin moment.", "By Löwdin's projections in the DFT code, Ir's d orbitals hold 6.91 electrons, and dxy + dx²−y² − (dxz + dyz)/2 − dz² is +0.09, with z along the axis of Vzz. These counts move charge from anions to cations, so they compare only between sites with like neighbours, and to about 0.03 electron. A positive imbalance makes Vzz more positive, but uneven p orbitals, which aren't counted, often outweigh it.", "The isomer shift is against Ir metal, from the density at the nucleus by a straight line that is fitted to the measured shifts of 7 sites. So few sites make the known error itself unsure, and five of them are complex ions, which we calculated in salts of our own choice.", "The remaining notes are on the crystal's structure and ground state.", "The magnetic order is undecided, since the lowest states are too close to rank with confidence.", "The electrons with a U may settle in several states, and this is the lowest that a search found in this cell.", "The crystal comes out as a metal with its U, which suits insulators: a U favours moments, and an order of charges or orbitals that would open a gap can be missed."]}, "run_times": {"this_property": ["r²SCAN single point with electric field gradients (19 atoms, 864 k-points, spin-polarised): 2.7 min on 4 vCPUs (Intel Xeon).", "r²SCAN single point with electric field gradients on a coarser k-mesh as a check (19 atoms, 8×8×8 k-mesh, spin-polarised): 72 s on 4 vCPUs (Intel Xeon).", "r²SCAN single point (19 atoms, 4×4×4 k-mesh, spin-polarised): 23 s on 4 vCPUs (AMD EPYC).", "r²SCAN single point, 2 runs (19 atoms, 8×8×8 k-mesh, spin-polarised): 2.4 to 4.3 min each on 16 vCPUs (AMD EPYC).", "Together these used 2.1 vCPU-hours."]}}